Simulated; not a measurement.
{"formula": "CsH2AsO4", "space_group": "Fdd2", "property": "elastic stiffness", "method": {"name": "r²SCAN, from the stresses under strains of about 1% with the atoms relaxed, at 0 K", "program": "dft", "known_error": "In our tests of r²SCAN on semiconductors and insulators without moments, the bulk modulus was typically 6% from the measured one (167 crystals), and the shear modulus 4%, mostly too high (57)."}, "notes": ["The constants are the independent ones, in Voigt's notation, with x along a and y in the plane of a and b.", "The first three moduli are a polycrystal's, as Hill's means of Reuss's and Voigt's bounds, and they give the sound speeds and the Debye temperature. The hydrostatic bulk modulus is a single crystal's, in the limit of zero pressure. The minimum conductivity is Cahill's estimate of what vibrations alone would carry in the same solid fully disordered, at high temperature, and isn't the crystal's.", "An elastically stable crystal can still have unstable vibrations.", "The remaining notes are on the crystal's structure and ground state.", "The gap in r²SCAN is typically 20 to 30% too narrow, by our tests."], "caution": "Some of these results are doubtful; see the notes after them.", "structure": {"cell": {"a": 11.192, "b": 11.605, "c": 7.887}, "sites": [["Cs", "8a", 0, 0, 0], ["H", "16b", 0.0716, 0.2091, 0.634], ["As", "8a", 0, 0, 0.5195], ["O", "16b", 0.0269, 0.3812, 0.1305], ["O", "16b", 0.1191, 0.0266, 0.3842]], "relaxed_in": "r²SCAN", "starting_structure": "a measured one, of the deuterated compound, from the Crystallography Open Database"}, "values": {"bulk_modulus_GPa": 23.4, "shear_modulus_GPa": 9.3, "young_modulus_GPa": 24.6, "poisson_ratio": 0.33, "elastically_stable": true, "elastic_constants_GPa": {"C11": 30.7, "C12": 26.2, "C13": 13.3, "C22": 31.6, "C23": 13.3, "C33": 42.9, "C44": 6.8, "C55": 7.1, "C66": 29.9}, "density_g_per_cm3": 3.55, "hydrostatic_bulk_modulus_GPa": 23.4, "bulk_modulus_bounds_GPa": [23.4, 23.4], "shear_modulus_bounds_GPa": [6.3, 12.3], "universal_anisotropy_index": 4.8, "bulk_over_shear_modulus": 2.53, "young_moduli_along_x_y_z_GPa": [8.8, 9.1, 36.7], "linear_compressibilities_along_x_y_z_per_TPa": [15.3, 12.8, 14.6], "longitudinal_sound_speed_km_per_s": 3.17, "transverse_sound_speed_km_per_s": 1.62, "mean_sound_speed_km_per_s": 1.81, "debye_temperature_K": 214, "minimum_lattice_thermal_conductivity_W_per_m_K": 0.56}, "measured": ["Measured on CsH2AsO4 (I-42d): density 3.53 g/cm³ (single crystal)."], "ground_state": {"method": "r²SCAN", "program": "dft", "energy_above_hull_meV_per_atom": 0, "magnetic_order": "none"}, "notes_on_the_results": {"notes": ["The crystal is so anisotropic that its polycrystal's shear modulus, and what follows from that, is only a rough guide."]}, "run_times": {"this_property": ["r²SCAN relaxation in a fixed cell for the elastic constants, 7 runs (16 atoms, 72 k-points): from 12 s (4 steps) to 27 s (7 steps) on 16 vCPUs (AMD EPYC), summing to 2.4 min."]}}